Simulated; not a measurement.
{"formula": "SrCrF4", "space_group": "I4/mcm", "property": "Bader charges", "method": {"name": "r²SCAN+U (U = 1 eV on Cr), with Bader's analysis of the density", "program": "our DFT code", "known_error": "In our tests on over 100 crystals, our DFT code's and VASP's mean charges of an element differed by 0.01 e in the median, and by about 0.3 e at most, in perchlorates, where our DFT code's match a calculation with all the electrons."}, "notes": ["A Bader charge is not an oxidation state: in a salt it's usually smaller, and in an alloy it also counts how the atoms share the space.", "Our own script averages the atoms' charges, and gives any maximum of the density on a bond between two like atoms of a non-metal or metalloid to those atoms.", "The remaining notes are on the crystal's structure and ground state.", "In our tests on five chlorides and bromides, the gap in r²SCAN with a U was up to 1.5 eV too narrow. We have tested no fluoride, whose gap may be several eV too narrow.", "r²SCAN+U can choose the wrong magnetic order, or give one to a crystal that really has none."], "caution": "The crystal's structure or ground state is in some doubt; see the notes after the results.", "values": {"mean_charges_e": {"Sr": 1.73, "Cr": 1.57, "F": -0.83}, "mean_basin_volumes_Å3": {"Sr": 16.0, "Cr": 12.3, "F": 14.8}}, "structure": {"cell": {"a": 5.688, "c": 10.876}, "sites": [["Sr", "4a", 0, 0, 0.25], ["Cr", "4d", 0, 0.5, 0], ["F", "16l", 0.176, 0.676, 0.126]], "relaxed_in": "r²SCAN+U (U = 1 eV on Cr)", "starting_structure": "a measured one from the Crystallography Open Database"}, "ground_state": {"method": "r²SCAN+U", "program": "our DFT code", "energy_above_hull_meV_per_atom": 0, "magnetic_order": "ferromagnetic", "kind_of_order_is_decided_in_this_method": false}, "notes_on_the_results": {"notes": ["The remaining notes are on the crystal's structure and ground state.", "Learned potentials relaxed some other structures of this formula and put them higher, and DFT didn't calculate them, so one may still be lower.", "The lowest calculated mixture of competing phases rests on the fitted energy of Cr, with which that metal's compounds are usually off by 0.1 eV for each of its atoms, and seldom by over 0.3. Alloys and other metal-rich compounds of Cr are left out in r²SCAN+U, and one of them might lower the mixture.", "The magnetic order is undecided, since the lowest states are too close to rank with confidence.", "The gap depends on the order: in r²SCAN+U and on the same k-points, another state, with opposed spins and no net moment, has a gap that is 0.18 eV wider."]}, "run_times": {"this_property": ["Our DFT code, r²SCAN+U single point with Bader charges (12 atoms, 256 k-points, spin-polarised): 39 s on 4 vCPUs (AMD EPYC)."]}}